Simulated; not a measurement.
{"formula": "NaIF6", "space_group": "R-3", "property": "Bader charges", "method": {"name": "r²SCAN, with Bader's analysis of the density", "program": "our DFT code", "known_error": "In our tests on over 100 crystals, our DFT code's and VASP's mean charges of an element differed by 0.01 e in the median, and by about 0.3 e at most, in perchlorates, where our DFT code's match a calculation with all the electrons."}, "notes": ["A Bader charge is not an oxidation state: in a salt it's usually smaller, and in an alloy it also counts how the atoms share the space.", "Our own script averages the atoms' charges, and gives any maximum of the density on a bond between two like atoms of a non-metal or metalloid to those atoms.", "The values leave out spin–orbit coupling.", "The remaining notes are on the crystal's structure and ground state.", "The gap of a halide in r²SCAN is typically 25 to 35% too narrow, by our tests.", "With spin–orbit coupling a gap in r²SCAN is usually too narrow, so it needn't be nearer the real one than the gap without."], "structure": {"cell": {"a": 5.365, "c": 15.342}, "sites": [["Na", "3a", 0, 0, 0], ["I", "3b", 0, 0, 0.5], ["F", "18f", 0.0226, 0.3739, 0.2426]], "relaxed_in": "r²SCAN", "starting_structure": "a calculated one, made by putting other elements into a structure from the Materials Project or the Crystallography Open Database and relaxing it with the learned potential PET-OMat"}, "values": {"mean_charges_e": {"Na": 0.92, "I": 3.13, "F": -0.68}, "mean_basin_volumes_Å3": {"Na": 8.3, "I": 11.9, "F": 17.5}}, "ground_state": {"method": "r²SCAN", "program": "our DFT code", "energy_above_hull_meV_per_atom": 31, "magnetic_order": "none"}, "run_times": {"this_property": ["Our DFT code, r²SCAN single point with Bader charges (8 atoms, 7×7×7 k-mesh): 13 s on 4 vCPUs (Intel Xeon)."]}}